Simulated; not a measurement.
{"formula": "NbFeNiAl", "space_group": "F-43m", "property": "optical response and colour of a metal", "method": {"name": "r²SCAN", "program": "dft", "known_error": "In our tests on 21 metals, its reflectance near 633 nm missed the measured one by 4 percentage points in the median, but by 19 to 28 in copper, TiN and AuAl₂, and in an earlier test by 38 in VN."}, "notes": ["The spectrum is that of independent particles, without local fields or spin–orbit coupling. The free electrons' damping isn't calculated, but taken as 0.1 eV. The transitions between bands are smeared by 0.1 eV, and their lifetimes, which would smooth peaks and dips, are left out.", "A reflectance is a flat surface's at normal incidence, and the colour is that of its mirror reflection in daylight. They and ε are means over polarisations. The film is free-standing and has that mean ε, and the sunlight is AM1.5G. The sphere is far smaller than the wavelength, and a value for a range is a mean over photon energy. The dip is the lowest clear local minimum from 390 to 750 nm, and its place is only rough.", "These are the figures of the magnetic order that is given, and can change much with that order. The plasma energy and colour can be far off if the moments are false.", "The lowest plasmon is taken as the first energy at which ε₁ rises through zero with an ε₂ under 2, or under 5 if that zero is sharp. The strongest peak of energy loss can lie far higher. Over 8 eV ε₁ often grazes zero, so the plasmon can be many eV wide, and another zero could have counted. Its energy hasn't been tested against measurement.", "The remaining notes are on the crystal's structure and ground state.", "r²SCAN puts the magnetic metals Cr, Fe and Co too low in energy beside many of their compounds, so one that has been made can seem unstable, most of all where that element is among its competing phases.", "r²SCAN can give a metal moments that are too large, or that the real one lacks, and can choose the wrong order."], "caution": "The crystal's structure or ground state is in some doubt; see the notes after the results.", "values": {"unscreened_plasma_energy_of_free_electrons_eV": 1.75, "lowest_plasmon_eV": 16.53, "interband_onset_eV": 0.43, "reflectance_percent": {"450 nm": 55, "550 nm": 52, "633 nm": 53, "650 nm": 54}, "permittivity_at_633_nm": {"ε1": 9.9, "ε2": 25}, "dip_in_reflectance": {"wavelength_nm": 580, "reflectance_percent": 51}, "interband_ε2": {"0.5 eV": 2.9, "0.75 eV": 19, "1 eV": 27, "1.25 eV": 40, "1.5 eV": 33, "2 eV": 24, "3 eV": 28, "5 eV": 9.4}, "colour_CIELAB": {"L*": 77, "a*": 1, "b*": -2, "C*": 3}, "sunlight_absorbed_by_an_opaque_piece_percent": 45, "daylight_through_a_10_nm_film_percent": 18, "absorption_of_a_small_sphere_in_water_um2_per_um3": {"400 to 700 nm": 8.1, "700 to 1350 nm": 2.8}, "mean_interband_ε2_from_800_to_2500_nm": 26}, "structure": {"cell": {"a": 5.962}, "sites": [["Nb", "4a", 0, 0, 0], ["Fe", "4c", 0.25, 0.25, 0.25], ["Ni", "4d", 0.75, 0.75, 0.75], ["Al", "4b", 0.5, 0.5, 0.5]], "relaxed_in": "r²SCAN", "starting_structure": "a calculated one from the Open Quantum Materials Database"}, "ground_state": {"method": "r²SCAN", "program": "dft", "energy_above_hull_meV_per_atom": 39, "magnetic_order": "ferromagnetic", "kind_of_order_is_decided_in_this_method": false}, "notes_on_the_results": {"notes": ["The mean ε₁ first rises through zero at 0.26 eV, but with an ε₂ of 15 that is too damped to count as a plasmon. The lowest zero that is sharp, or has little loss, is the plasmon at 16.53 eV.", "Up to 8 eV, the mean ε₂ of the transitions between bands has local peaks of 40 at 1.3 eV, 28 at 2.9 eV and 7.4 at 6.8 eV. It first reaches 1 at 0.43 eV. A clear window, in which it stays under 1 just above the plasmon, is looked for only where the plasmon lies under 5 eV.", "The absorption of a small sphere of it in water has no strong, clear peak between 0.5 and 5 eV, but rises to 56 μm² per μm³ by 5 eV. The sphere's plasmon needs ε₁ near −3.5 and a small ε₂.", "The remaining notes are on the crystal's structure and ground state.", "The magnetic order is undecided, since the lowest states are too close to rank with confidence."]}, "run_times": {"this_property": ["r²SCAN single point with independent-particle optics (4 atoms, 16×16×16 k-mesh, 60 bands, k·p interpolation between the k-points, spin-polarised): 94 s on 4 vCPUs (Intel Xeon)."]}}